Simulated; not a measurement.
{"material": "amorphous SiO₂/largely crystalline HfO₂ with an oxide layer of 50% Mo and 50% Yb", "family": "dipole layers between amorphous silica and largely crystalline hafnia", "design": {"dopant": "Yb", "codopant": "Mo", "share": 50}, "added_cations_1e14_per_cm2": {"Mo": 3.63, "Yb": 3.63}, "method": "Learned potentials made this structure. NEP89 quenched the two films, and PET-MAD relaxed them, and then, with every mass set to 25 u, melted the middle of the stack at 5000 K, held it at 3200 K for 4.5 ps, cooled it to 1400 K in 9 ps and then to 100 K, and relaxed it. r²SCAN in VASP at 420 eV (PAW, Γ point, dipole correction) then relaxed it for up to 12 steps, towards 0.12 eV/Å. Atoms tagged 0 stayed where the potentials put them, and those tagged 2 moved as one body. A threshold shift is the vacuum step of a blank, which is the same stack with a layer of HfO₂, less this stack's. The learned potential is poor for open 4f shells, so it melted Lu in place of Yb, and only the DFT relaxation tells the two apart. There Yb is trivalent, with its 4f electrons held in the core, so their levels are left out of the gap. Our DFT code has no PAW file of Eu, Gd or Yb with 4f in the core, so VASP calculated these cells. The undoped ones are our DFT code's.", "check_against_measurements": "This method missed its check: for six elements, differences between mean shifts were 0.32 V off, where 0.25 was allowed and predicting no change gives 0.44. That supports a large change's direction, and not its size. The other quantities are unchecked. No measured shift was compared for Mo. No measured shift was compared for Yb.", "limits": "There is no silicon channel, gate metal or fixed charge, and the layer was put at the interface by hand. The potentials have no explicit long-range electrostatics. PET-MAD's energies favour large dipoles more than r²SCAN's do, so it probably exaggerates differences between layers. The slab's free faces can set its gap. The melt's height is fixed by an assumed volume for each oxide, which the added thickness mostly repeats.", "note": "This is one small glass. Its step scatters from glass to glass by 0.6 to 1.2 V, depending on the layer, so only the mean of many is a prediction. A state's shares are of its weight inside VASP's PAW spheres, and another division would give other shares.", "zero_of_the_shifts": "The blank only adds HfO₂ to HfO₂, which should shift nothing, yet its vacuum step lies 0.26 ± 0.05 V from that of the stack with no layer, for an unknown cause. So the zero of these shifts is unsure by about that much, and those from the blank were mostly more negative than the measured ones. This layer's mean shift is negative from the blank and positive from the stack with no layer, so the calculation doesn't show which way it moves a threshold.", "threshold_shift_of_all_cells_V": {"mean": -0.118, "standard_error": 0.078, "cells": 128, "mean_from_the_stack_with_no_layer": 0.147}, "r2SCAN": {"vacuum_step_hafnia_less_silica_eV": 0.021, "slab_gap_eV": 1.524, "highest_filled_state_shares": {"Si": 0.0, "O": 0.93, "Hf": 0.07, "Yb": 0.01, "Mo": 0.0}, "lowest_empty_state_shares": {"Si": 0.0, "O": 0.26, "Hf": 0.02, "Yb": 0.01, "Mo": 0.7}, "threshold_shift_V": -1.934, "largest_force_left_eV_per_angstrom": 0.102, "dopants": {"Mo": {"effective_coordination_number": 4.42, "oxygen_bond_angstrom": 1.817, "share_of_its_oxygens_on_Si": 0.11, "share_of_its_oxygens_on_Hf": 0.61}, "Yb": {"effective_coordination_number": 5.8, "oxygen_bond_angstrom": 2.225, "share_of_its_oxygens_on_Si": 0.41, "share_of_its_oxygens_on_Hf": 0.5}}, "Si_O_Si_bridges": 42, "oxygens_on_one_Si": 12, "O_O_bonds": 0}, "structure_from_the_learned_potentials": {"cell_angstrom": [10.5, 10.5, 30.0], "elements": "Si Si O O O O Si Si O Si Si Si O O Si O O O O O Si Si Si O Si Si O O Si Si O Si O O O O O Si Si O O O O O O O O O O O Si O Si O O O Si O O O Si O O O O O O O O Si Si O O O O O O O O Hf Hf O Hf Hf O O Hf O O Hf Hf O O O Hf O O O O O O O Hf O O Hf Hf Hf Hf O O Hf Hf O O O Hf Hf O O O O O O Hf O O Hf Hf O O O O Hf O O Hf O O O Hf O Hf O O O Yb O Mo O O Yb Yb Yb O O O O O O O O O Mo O Mo O Mo O O", "tags": "01010001011101111101010101100000111011110001101110110101101000011001101012222211222222211221121212121111111222211221222111212212121221111122111111111111111111111111111111", "positions_angstrom": [[0.085, 1.847, 6.304], [0.928, 7.968, 9.182], [5.733, 1.923, 8.967], [1.716, 2.935, 11.281], [9.48, 2.924, 5.673], [9.494, 8.159, 6.244], [8.336, 3.964, 6.3], [10.175, 8.556, 11.732], [6.788, 7.422, 6.014], [3.26, 3.321, 11.293], [6.834, 1.961, 10.162], [4.907, 0.725, 12.021], [6.843, 3.628, 5.725], [5.938, 5.676, 11.785], [4.903, 8.462, 11.211], [3.517, 4.684, 12.104], [6.421, 8.632, 11.82], [8.066, 7.632, 13.73], [8.656, 5.58, 6.196], [9.102, 7.437, 11.094], [0.212, 9.227, 6.595], [0.305, 3.724, 11.308], [4.4, 2.756, 8.572], [0.431, 5.172, 11.897], [8.275, 7.118, 6.676], [8.867, 6.703, 9.615], [0.824, 8.739, 10.619], [4.267, 8.167, 5.233], [3.259, 9.254, 5.983], [3.869, 7.798, 8.351], [1.657, 8.867, 5.872], [5.261, 3.991, 5.986], [3.086, 7.779, 15.544], [7.963, 5.47, 10.089], [1.064, 2.911, 14.795], [4.216, 2.88, 5.361], [4.195, 9.92, 11.384], [6.026, 0.154, 14.77], [7.688, 8.911, 12.809], [3.697, 3.523, 9.77], [1.594, 2.156, 5.755], [10.28, 0.24, 6.108], [2.362, 7.375, 8.779], [4.823, 8.014, 9.66], [0.386, 8.023, 13.078], [8.092, 7.309, 8.296], [8.318, 1.682, 9.555], [4.049, 2.062, 11.896], [6.736, 3.38, 10.899], [3.715, 9.208, 7.554], [7.267, 4.809, 11.416], [9.002, 9.644, 12.124], [5.203, 6.975, 5.912], [8.198, 4.731, 12.688], [8.313, 3.641, 7.88], [7.311, 9.954, 14.051], [10.072, 6.634, 16.259], [0.012, 2.103, 7.906], [10.421, 6.683, 9.099], [4.516, 6.73, 7.352], [3.172, 1.799, 6.032], [5.078, 5.465, 5.286], [3.427, 1.845, 7.643], [4.057, 7.374, 12.09], [10.052, 3.632, 9.898], [3.462, 0.288, 5.476], [4.916, 3.97, 7.599], [4.978, 0.481, 13.626], [6.37, 0.895, 11.318], [9.313, 2.744, 8.774], [4.524, 5.872, 12.496], [0.502, 9.185, 8.214], [4.653, 6.187, 17.817], [4.306, 4.27, 22.954], [1.829, 2.515, 24.712], [4.638, 6.02, 24.766], [9.888, 2.513, 24.767], [1.83, 6.017, 24.713], [5.859, 4.037, 18.702], [6.76, 5.515, 17.613], [3.196, 9.517, 23.239], [7.078, 9.518, 24.711], [5.783, 7.766, 24.341], [0.532, 4.262, 24.342], [4.306, 0.768, 22.955], [1.778, 7.768, 22.753], [0.531, 7.763, 24.34], [0.05, 5.485, 15.186], [5.582, 2.764, 20.931], [0.534, 0.763, 24.342], [8.446, 9.516, 23.239], [8.296, 4.491, 18.857], [2.992, 6.171, 21.137], [9.558, 0.764, 22.954], [6.913, 4.156, 20.611], [7.028, 7.763, 22.754], [10.183, 8.157, 15.76], [1.829, 9.515, 24.712], [7.869, 9.269, 20.813], [7.08, 6.018, 24.713], [0.445, 6.127, 17.512], [3.012, 10.492, 15.831], [9.608, 6.045, 19.34], [5.554, 5.824, 20.624], [7.807, 9.557, 17.758], [9.191, 9.594, 19.388], [1.661, 4.256, 20.635], [3.195, 6.019, 23.239], [5.781, 0.766, 24.341], [4.638, 9.516, 24.766], [7.076, 2.515, 24.711], [1.362, 8.031, 20.739], [8.066, 2.698, 16.236], [9.889, 6.014, 24.764], [1.778, 4.266, 22.756], [2.934, 5.123, 16.195], [8.445, 2.513, 23.24], [8.446, 6.014, 23.239], [4.636, 2.52, 24.767], [0.476, 0.262, 16.221], [2.934, 2.528, 20.924], [5.734, 9.627, 15.995], [9.556, 4.262, 22.955], [8.339, 2.754, 20.925], [3.196, 2.518, 23.239], [7.028, 0.765, 22.755], [10.099, 0.829, 19.034], [5.781, 4.267, 24.342], [4.382, 2.834, 19.459], [7.026, 4.268, 22.756], [8.238, 6.002, 21.09], [1.778, 0.768, 22.754], [9.557, 7.765, 22.952], [6.794, 7.528, 20.669], [7.692, 1.83, 17.995], [0.418, 2.659, 20.76], [6.318, 0.425, 17.588], [2.741, 9.438, 21.134], [4.307, 7.768, 22.952], [9.888, 9.514, 24.766], [9.504, 2.706, 19.298], [9.865, 3.13, 16.938], [1.028, 4.221, 16.831], [10.225, 7.948, 19.117], [0.894, 0.339, 13.5], [7.051, 4.286, 16.087], [1.464, 0.733, 20.639], [2.547, 7.476, 19.045], [0.051, 1.847, 13.863], [3.196, 4.574, 19.262], [4.55, 5.849, 14.13], [1.304, 9.131, 14.781], [7.618, 8.29, 15.868], [9.66, 6.06, 13.281], [0.478, 6.022, 20.78], [5.965, 6.86, 16.045], [6.446, 1.425, 15.705], [8.989, 1.667, 14.668], [10.017, 2.648, 12.333], [4.742, 1.121, 18.475], [2.197, 2.551, 17.332], [8.506, 6.469, 16.615], [4.995, 8.059, 19.79], [4.109, 6.409, 15.829], [0.436, 4.232, 18.899], [1.981, 0.753, 17.025], [2.131, 10.455, 18.563], [3.974, 6.558, 19.559], [7.567, 6.998, 18.885], [0.113, 9.575, 20.949]]}, "structure_after_r2SCAN": {"cell_angstrom": [10.5, 10.5, 30.0], "elements": "Si Si O O O O Si Si O Si Si Si O O Si O O O O O Si Si Si O Si Si O O Si Si O Si O O O O O Si Si O O O O O O O O O O O Si O Si O O O Si O O O Si O O O O O O O O Si Si O O O O O O O O Hf Hf O Hf Hf O O Hf O O Hf Hf O O O Hf O O O O O O O Hf O O Hf Hf Hf Hf O O Hf Hf O O O Hf Hf O O O O O O Hf O O Hf Hf O O O O Hf O O Hf O O O Hf O Hf O O O Yb O Mo O O Yb Yb Yb O O O O O O O O O Mo O Mo O Mo O O", "tags": "01010001011101111101010101100000111011110001101110110101101000011001101012222211222222211221121212121111111222211221222111212212121221111122111111111111111111111111111111", "positions_angstrom": [[0.085, 1.847, 6.304], [0.914, 7.957, 9.192], [5.733, 1.923, 8.967], [1.656, 2.903, 11.27], [9.48, 2.924, 5.673], [9.494, 8.159, 6.244], [8.336, 3.964, 6.3], [10.117, 8.51, 11.76], [6.788, 7.422, 6.014], [3.196, 3.3, 11.26], [6.828, 1.95, 10.17], [4.854, 0.702, 11.967], [6.843, 3.628, 5.725], [5.861, 5.636, 11.826], [4.865, 8.441, 11.193], [3.428, 4.681, 12.037], [6.367, 8.599, 11.825], [7.949, 7.553, 13.768], [8.656, 5.58, 6.196], [9.066, 7.399, 11.099], [0.212, 9.227, 6.595], [0.247, 3.693, 11.353], [4.4, 2.756, 8.572], [0.369, 5.128, 11.979], [8.275, 7.118, 6.676], [8.84, 6.68, 9.622], [0.769, 8.703, 10.644], [4.267, 8.167, 5.233], [3.259, 9.254, 5.983], [3.869, 7.798, 8.351], [1.657, 8.867, 5.872], [5.261, 3.991, 5.986], [2.769, 7.644, 15.549], [7.889, 5.476, 10.085], [0.877, 2.821, 14.915], [4.216, 2.88, 5.361], [4.16, 9.908, 11.279], [5.862, 0.058, 14.746], [7.606, 8.845, 12.856], [3.645, 3.505, 9.74], [1.594, 2.156, 5.755], [10.28, 0.24, 6.108], [2.362, 7.375, 8.779], [4.835, 7.976, 9.644], [0.294, 7.965, 13.119], [8.092, 7.309, 8.296], [8.311, 1.679, 9.551], [4.014, 2.051, 11.85], [6.71, 3.368, 10.901], [3.715, 9.208, 7.554], [7.202, 4.808, 11.421], [8.926, 9.574, 12.176], [5.203, 6.975, 5.912], [8.154, 4.726, 12.677], [8.313, 3.641, 7.88], [7.184, 9.874, 14.085], [9.824, 6.505, 16.378], [0.012, 2.103, 7.906], [10.401, 6.673, 9.099], [4.516, 6.73, 7.352], [3.172, 1.799, 6.032], [5.078, 5.465, 5.286], [3.427, 1.845, 7.643], [3.999, 7.368, 12.062], [10.013, 3.633, 9.921], [3.462, 0.288, 5.476], [4.916, 3.97, 7.599], [4.863, 0.394, 13.562], [6.34, 0.88, 11.312], [9.313, 2.744, 8.774], [4.424, 5.856, 12.495], [0.502, 9.185, 8.214], [4.257, 6.139, 17.79], [3.836, 4.163, 22.974], [1.36, 2.407, 24.731], [4.169, 5.912, 24.785], [9.418, 2.405, 24.786], [1.36, 5.91, 24.732], [5.396, 3.975, 18.695], [6.386, 5.404, 17.647], [2.726, 9.409, 23.258], [6.608, 9.411, 24.73], [5.314, 7.658, 24.36], [0.062, 4.155, 24.361], [3.836, 0.66, 22.974], [1.308, 7.66, 22.773], [0.061, 7.656, 24.36], [-0.23, 5.34, 15.303], [5.094, 2.66, 20.869], [0.064, 0.656, 24.361], [7.977, 9.408, 23.258], [7.866, 4.371, 18.911], [2.54, 6.044, 21.157], [9.088, 0.657, 22.973], [6.436, 4.037, 20.642], [6.559, 7.656, 22.773], [9.939, 7.999, 15.789], [1.36, 9.408, 24.731], [7.434, 9.141, 20.826], [6.61, 5.911, 24.733], [0.22, 6.012, 17.616], [2.748, 10.339, 15.955], [9.154, 5.947, 19.394], [5.091, 5.719, 20.682], [7.448, 9.464, 17.782], [8.785, 9.485, 19.449], [1.218, 4.157, 20.671], [2.725, 5.912, 23.259], [5.311, 0.658, 24.361], [4.168, 9.409, 24.785], [6.606, 2.408, 24.73], [0.943, 7.912, 20.765], [7.799, 2.614, 16.276], [9.419, 5.906, 24.783], [1.308, 4.159, 22.775], [2.644, 4.971, 16.139], [7.975, 2.406, 23.259], [7.976, 5.907, 23.258], [4.166, 2.412, 24.786], [0.226, 0.156, 16.336], [2.479, 2.438, 20.871], [5.497, 9.532, 15.946], [9.086, 4.154, 22.974], [7.856, 2.643, 20.959], [2.726, 2.411, 23.258], [6.558, 0.658, 22.774], [9.686, 0.731, 19.111], [5.311, 4.16, 24.362], [3.912, 2.747, 19.385], [6.556, 4.16, 22.775], [7.78, 5.904, 21.11], [1.309, 0.661, 22.774], [9.087, 7.658, 22.971], [6.333, 7.43, 20.703], [7.332, 1.749, 18.008], [-0.044, 2.575, 20.845], [5.983, 0.349, 17.562], [2.295, 9.319, 21.169], [3.837, 7.661, 22.972], [9.418, 9.406, 24.785], [9.074, 2.601, 19.384], [9.58, 3.038, 16.987], [0.752, 4.104, 16.986], [9.769, 7.827, 19.123], [0.693, 0.261, 13.614], [6.788, 4.193, 16.126], [1.002, 0.637, 20.683], [2.131, 7.372, 19.086], [-0.126, 1.799, 13.928], [2.716, 4.5, 19.216], [4.323, 5.814, 14.12], [1.068, 9.052, 14.916], [7.346, 8.141, 15.938], [9.592, 6.026, 13.367], [0.032, 5.927, 20.804], [5.701, 6.74, 16.069], [6.233, 1.332, 15.688], [8.785, 1.665, 14.686], [9.959, 2.61, 12.36], [4.355, 1.072, 18.335], [1.911, 2.438, 17.52], [8.264, 6.371, 16.798], [4.574, 7.954, 19.789], [3.808, 6.281, 15.843], [-0.006, 4.116, 18.977], [1.73, 0.632, 17.155], [1.76, 10.296, 18.674], [3.556, 6.438, 19.587], [7.082, 6.878, 18.922], [-0.317, 9.443, 20.967]]}, "run_times": ["melt and quench of 2 cells with the learned potential PET-MAD, 64 runs (170 atoms): 2,215 to 4,688 s each on 4 vCPUs (AMD EPYC, Intel Xeon).", "r²SCAN relaxation in VASP, 128 runs (170 atoms): 1,305 to 7,396 s each on 16 vCPUs (AMD EPYC, Intel Xeon).", "HSE06 single point in VASP, 4 runs (170 atoms): 1,923 to 3,424 s each on 16 vCPUs (AMD EPYC, Intel Xeon)."]}